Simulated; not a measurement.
{"formula": "CuGaTeS", "space_group": "Cc", "property": "phonon spectrum", "method": {"name": "harmonic phonons by finite displacements in r²SCAN", "program": "The DFT code for the forces and phonopy 4.13 for the dynamical matrices, with our own scripts for the force constants, their interpolation and the sums", "known_error": "In our tests of r²SCAN on insulators without moments, the highest optical frequency at Γ, without any longitudinal shift, was typically 1.3% from the measured one (91 crystals) and the entropy at 298 K 1.2% (62), with nine in ten within about 6 and 4%, but one soft polar mode was 30% too low. Those tests had phonopy's usual interpolation, and not this one, which hasn't been tested against measurement. It's least sure for the softest sound waves, which it can make too stiff or too soft, and so for the displacements, above all in layers, chains or molecules."}, "notes": ["The force constants are from frozen waves at 6 distinct wavevectors, on a superlattice that is at least 11 Å across.", "The LO–TO splitting is from Born charges and ε∞ found by perturbation theory with r²SCAN.", "The optical frequencies at Γ are without the shift of the longitudinal modes.", "The sums over the modes are given whether or not the crystal survives to each temperature, and leave out anharmonicity and thermal expansion.", "An instability between the calculated wavevectors could be missed, as could a weak one to a uniform strain.", "The Debye temperature is that of a Debye spectrum with the same mean frequency, and can lie far from the usual one, which rests on the sound waves.", "Wavevectors q are in the reciprocal axes of the conventional cell. After ≡ comes the shortest equivalent one.", "The values leave out spin–orbit coupling.", "The remaining notes are on the crystal's structure and ground state.", "r²SCAN puts Cu's and Ag's filled d levels too high, so such a compound's gap is typically 0.6 to 1.1 eV too narrow, and can close."], "values": {"has_imaginary_modes": false, "highest_frequency_cm-1": 346, "optical_frequencies_at_gamma_cm-1": [71, 72, 90, 91, 98, 103, 140, 142, 159, 160, 182, 189, 190, 206, 215, 269, 269, 292, 309, 318, 320], "highest_longitudinal_frequency_at_gamma_cm-1": 346, "frequencies_at_zone_boundary_cm-1": {"q = (1, 0, 1/2)": [54, 54, 58, 58, 67, 67, 93, 93, 134, 134, 151, 151, 160, 160, 196, 196, 212, 212, 274, 274, 302, 302, 321, 321], "q = (1, 0, 0) ≡ (0, 1, 0)": [54, 56, 56, 59, 65, 67, 90, 94, 133, 136, 141, 157, 158, 164, 199, 201, 206, 216, 270, 270, 302, 312, 318, 320], "q = (1/2, 1/2, 0)": [55, 64, 69, 74, 75, 81, 98, 102, 115, 124, 138, 154, 158, 173, 187, 195, 208, 211, 273, 274, 303, 317, 323, 323], "q = (1/2, 1/2, 1/2)": [55, 63, 69, 74, 75, 83, 94, 101, 121, 127, 141, 151, 157, 161, 192, 194, 204, 215, 271, 272, 306, 314, 324, 328], "q = (0, 0, 1/2)": [59, 59, 64, 64, 71, 71, 86, 86, 121, 121, 147, 147, 162, 162, 200, 200, 215, 215, 274, 274, 303, 303, 326, 326]}, "dispersion_cm-1": {"(ζ, 0, 0)": {"ζ = 0": [0, 0, 0, 71, 72, 90, 92, 98, 103, 140, 142, 159, 160, 182, 190, 190, 215, 217, 269, 275, 300, 309, 318, 320], "ζ = 1/4*": [28, 29, 56, 71, 74, 85, 86, 99, 101, 140, 143, 158, 159, 178, 190, 192, 214, 215, 271, 275, 302, 310, 318, 320], "ζ = 1/2*": [47, 47, 68, 71, 76, 82, 95, 96, 106, 138, 141, 155, 158, 173, 190, 196, 212, 213, 272, 274, 304, 312, 319, 321], "ζ = 3/4*": [53, 55, 64, 65, 71, 73, 86, 92, 132, 136, 138, 157, 158, 167, 194, 199, 209, 214, 271, 271, 303, 313, 318, 320], "ζ = 1": [54, 56, 56, 59, 65, 67, 90, 94, 133, 136, 141, 157, 158, 164, 199, 201, 206, 216, 270, 270, 302, 312, 318, 320]}, "(0, ζ, 0)": {"ζ = 0": [0, 0, 0, 71, 72, 90, 91, 98, 103, 141, 142, 160, 161, 182, 189, 191, 206, 218, 269, 275, 292, 315, 320, 329], "ζ = 1/4*": [22, 29, 45, 70, 76, 83, 93, 96, 103, 140, 141, 159, 161, 179, 189, 192, 205, 217, 270, 274, 295, 315, 320, 328], "ζ = 1/2*": [40, 53, 67, 70, 75, 82, 87, 98, 101, 139, 140, 158, 161, 173, 191, 195, 205, 215, 271, 273, 298, 315, 321, 325], "ζ = 3/4*": [53, 57, 62, 66, 69, 75, 82, 99, 118, 139, 140, 157, 160, 166, 196, 199, 206, 216, 270, 272, 301, 314, 320, 321], "ζ = 1": [54, 56, 56, 59, 65, 67, 90, 94, 133, 136, 141, 157, 158, 164, 199, 201, 206, 216, 270, 270, 302, 312, 318, 320]}, "(0, 0, ζ)": {"ζ = 0": [0, 0, 0, 71, 72, 90, 93, 98, 103, 140, 142, 159, 162, 182, 189, 190, 212, 215, 269, 274, 292, 309, 318, 338], "ζ = 1/8*": [20, 20, 31, 70, 71, 88, 90, 97, 101, 141, 143, 159, 162, 176, 191, 193, 212, 215, 270, 274, 294, 308, 319, 337], "ζ = 1/4*": [38, 38, 58, 68, 71, 83, 86, 94, 96, 141, 145, 158, 161, 167, 195, 197, 212, 216, 271, 275, 297, 306, 321, 334], "ζ = 3/8*": [52, 52, 65, 66, 72, 76, 86, 90, 101, 137, 146, 150, 161, 162, 198, 200, 213, 216, 273, 275, 301, 305, 323, 330], "ζ = 1/2": [59, 59, 64, 64, 71, 71, 86, 86, 121, 121, 147, 147, 162, 162, 200, 200, 215, 215, 274, 274, 303, 303, 326, 326]}}, "density_of_states": {"bin_width_cm-1": 20, "percent_of_modes": [0, 1, 7, 15, 11, 3, 7, 10, 5, 8, 8, 0, 0, 8, 1, 9, 7, 0]}, "mean_frequency_cm-1": 169, "mean_frequency_by_element_cm-1": {"Cu": 120, "Ga": 168, "Te": 123, "S": 267}, "debye_temperature_of_the_mean_frequency_K": 325, "widest_gap_cm-1": 51, "branch_groups": [{"branches": 18, "range_cm-1": [0, 218], "kinetic_energy_percent": {"Te": 33, "Cu": 32, "Ga": 29}}, {"branches": 2, "range_cm-1": [269, 277], "kinetic_energy_percent": {"S": 85, "Cu": 12}}, {"branches": 4, "range_cm-1": [292, 346], "kinetic_energy_percent": {"S": 80, "Ga": 19}}], "zero_point_energy_meV_per_atom": 31.5, "vibrational_free_energy_meV_per_atom": {"50 K": 31, "100 K": 26, "200 K": 6, "298 K": -25, "600 K": -164, "1000 K": -406}, "vibrational_entropy_J_per_K_mol_atoms": {"50 K": 4.5, "100 K": 12.8, "200 K": 25.9, "298 K": 34.9, "600 K": 51.7, "1000 K": 64.3}, "isochoric_heat_capacity_J_per_K_mol_atoms": {"50 K": 8.1, "100 K": 15.7, "200 K": 21.6, "298 K": 23.3, "600 K": 24.5, "1000 K": 24.8}, "isochoric_specific_heat_at_298_K_J_per_g_K": 0.318, "mean_on_site_force_constant_N_per_m": {"Cu": 64, "Ga": 142, "Te": 140, "S": 145}, "rms_displacement_along_one_axis_at_298_K_Å": {"Cu": 0.12, "Ga": 0.097, "Te": 0.092, "S": 0.092}, "rms_displacement_along_one_axis_at_0_K_Å": {"Cu": 0.052, "Ga": 0.044, "Te": 0.037, "S": 0.05}, "rms_displacement_by_axis_at_298_K_Å": {"Cu": {"a": 0.121, "b": 0.122, "c": 0.119}, "Ga": {"a": 0.098, "b": 0.099, "c": 0.095}, "Te": {"a": 0.091, "b": 0.091, "c": 0.095}, "S": {"a": 0.092, "b": 0.093, "c": 0.09}}}, "structure": {"cell": {"a": 8.021, "b": 8.025, "c": 6.854, "beta": 124.91}, "sites": [["Cu", "4a", 0, 0.1517, 0], ["Ga", "4a", 0.0433, 0.3916, 0.4996], ["Te", "4a", 0.1456, 0.1189, 0.7502], ["S", "4a", 0.1524, 0.3752, 0.2495]], "relaxed_in": "r²SCAN", "starting_structure": "a calculated one from the Open Quantum Materials Database"}, "ground_state": {"method": "r²SCAN", "program": "dft", "energy_above_hull_meV_per_atom": 40, "magnetic_order": "none"}, "notes_on_the_results": {"notes": ["For the interpolation, each force constant, apart from the dipoles' part, which is summed by Ewald's method, is shared among its pair's periodic images, with weights that fall as the seventh power of their distance, and the shares are then adjusted to meet Born and Huang's conditions of rotational invariance and zero stress. That leaves the modes at the superlattice's own wavevectors as they were calculated.", "The zone's boundary is listed only where a wave doubles the cell. The softest mode there has 50% of its kinetic energy on Te, 31% on Cu and 15% on Ga. Cu moves furthest.", "The dispersion's lines are in the reciprocal axes of the conventional cell, and run from Γ up to the wave that doubles the primitive cell. A point with * is interpolated, which is least sure for the lowest branches, and can make a real mode imaginary, or an imaginary one real. At ζ = 0 the longitudinal modes have their shift for that direction."]}, "run_times": {"this_property": ["r²SCAN single point (8 atoms, 288 k-points): 74 s on 4 vCPUs (AMD EPYC).", "r²SCAN single point, 110 runs: from 11 s (8 atoms, 288 k-points) to 53 s (16 atoms, 144 k-points) on 16 vCPUs (AMD EPYC), summing to 54 min.", "r²SCAN DFPT permittivity and Born charges with their ground state (8 atoms, 128 k-points, further k-points of its own for the field's response): 2.3 min on 16 vCPUs (AMD EPYC).", "phonopy, phonon spectrum and thermal properties from given force constants (8 atoms): 3 s on 4 vCPUs (AMD EPYC).", "phonopy, phonon spectrum and thermal properties from given force constants (8 atoms): 11 s on 1 vCPU (Intel Xeon).", "phonopy, phonon density of states from given force constants (8 atoms): 4 s on 1 vCPU (Intel Xeon).", "phonopy, phonon dispersion from given force constants (8 atoms): 1 s on 1 vCPU (Intel Xeon).", "Together these used 15 vCPU-hours."]}}